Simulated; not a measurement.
{"formula": "Fe2Zn", "space_group": "Cmcm", "property": "optical response and colour of a metal", "method": {"name": "r²SCAN", "program": "dft", "known_error": "In our tests on 21 metals, its reflectance near 633 nm missed the measured one by 4 percentage points in the median, but by 19 to 28 in copper, TiN and AuAl₂, and in an earlier test by 38 in VN."}, "notes": ["The spectrum is that of independent particles, without local fields or spin–orbit coupling. The free electrons' damping isn't calculated, but taken as 0.1 eV. The transitions between bands are smeared by 0.1 eV, and their lifetimes, which would smooth peaks and dips, are left out.", "A reflectance is a flat surface's at normal incidence, and the colour is that of its mirror reflection in daylight. They and ε are means over polarisations. The film is free-standing and has that mean ε, and the sunlight is AM1.5G. The sphere is far smaller than the wavelength, and a value for a range is a mean over photon energy.", "These are the figures of the magnetic order that is given, and can change much with that order. The plasma energy and colour can be far off if the moments are false.", "The lowest plasmon is taken as the first energy at which ε₁ rises through zero with an ε₂ under 2, or under 5 if that zero is sharp. The strongest peak of energy loss can lie far higher. Over 8 eV ε₁ often grazes zero, so the plasmon can be many eV wide, and another zero could have counted. Its energy hasn't been tested against measurement.", "The remaining notes are on the crystal's structure and ground state.", "r²SCAN puts the magnetic metals Cr, Fe and Co too low in energy beside many of their compounds, so one that has been made can seem unstable, most of all where that element is among its competing phases.", "r²SCAN can give a metal moments that are too large, or that the real one lacks, and can choose the wrong order."], "values": {"unscreened_plasma_energy_of_free_electrons_eV": 5.99, "least_unscreened_plasma_energy_over_polarisations_eV": 5.62, "polarisation_of_plasmon_and_onset": "along c", "lowest_plasmon_eV": 15.3, "interband_onset_eV": null, "reflectance_percent": {"450 nm": 53, "550 nm": 54, "633 nm": 57, "650 nm": 57}, "permittivity_at_633_nm": {"ε1": -4.2, "ε2": 18}, "interband_ε2": {"0.5 eV": 54, "0.75 eV": 25, "1 eV": 22, "1.25 eV": 22, "1.5 eV": 21, "2 eV": 17, "3 eV": 14, "5 eV": 5.9}, "plasmonic_quality_−ε1/ε2_at_633_nm": 0.24, "colour_CIELAB": {"L*": 79, "a*": 2, "b*": 1, "C*": 2}, "sunlight_absorbed_by_an_opaque_piece_percent": 37, "daylight_through_a_10_nm_film_percent": 26, "width_of_hyperbolic_range_eV": 0.0, "absorption_of_a_small_sphere_in_water_um2_per_um3": {"400 to 700 nm": 16, "700 to 1350 nm": 5.8}, "mean_interband_ε2_from_800_to_2500_nm": 25}, "structure": {"cell": {"a": 4.016, "b": 9.111, "c": 3.981}, "sites": [["Fe", "4c", 0, 0.0914, 0.25], ["Fe", "4c", 0, 0.7516, 0.25], ["Zn", "4c", 0, 0.4163, 0.25]], "relaxed_in": "r²SCAN", "starting_structure": "a calculated one from the Alexandria database"}, "ground_state": {"method": "r²SCAN", "program": "dft", "energy_above_hull_meV_per_atom": 42, "magnetic_order": "ferromagnetic"}, "notes_on_the_results": {"notes": ["The free electrons' plasma energy is 5.99 eV (6.0 along a, 5.6 along b and 6.3 along c). The plasmon is given for light polarised along c, where the crystal conducts best. That polarisation's ε₁ first rises through zero at 2.59 eV, but with an ε₂ of 16 that is too damped to count as a plasmon. The lowest zero that is sharp, or has little loss, is the plasmon at 15.30 eV.", "For light polarised along c, the ε₂ of the transitions between bands is already over 1 at 0.3 eV, the lowest energy that is looked at, so no onset is given. A clear window, in which it stays under 1 just above the plasmon, is looked for only where the plasmon lies under 5 eV.", "At 633 nm, depending on the polarisation, it reflects 60% along a, 56% along b and 55% along c, a contrast of 5 points.", "The absorption of a small sphere of it in water has no strong, clear peak between 0.5 and 5 eV, but rises to 76 μm² per μm³ by 5 eV. The sphere's plasmon needs ε₁ near −3.5 and a small ε₂.", "From 5.45 eV to 6.64 eV, ε₁ is negative for one polarisation and positive for another, and that is the widest of several such stretches. But to count as hyperbolic it has to be larger in size than ε₂ in both, and no such range is 0.05 eV wide. Within that stretch it comes nearest at 5.84 eV, where ε is 0.27 + 5.8i along a, −0.69 + 5.8i along b and 0.71 + 5.8i along c."]}, "run_times": {"this_property": ["r²SCAN single point with independent-particle optics (6 atoms, 1,152 k-points, 576-point k-mesh for the optics, 96 bands, k·p interpolation between the k-points, spin-polarised): 3.9 min on 4 vCPUs (Intel Xeon)."]}}